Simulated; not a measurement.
{"formula": "La6TeO12", "space_group": "R-3", "property": "spin–orbit splittings at the band edges", "method": {"name": "r²SCAN with spin–orbit coupling", "program": "dft", "known_error": "In our tests on 11 semiconductors with no atom heavier than tellurium, r²SCAN's split-off energies were typically 5% under the measured ones (in Carrier and Wei, arXiv:cond-mat/0403409), while its gaps are usually too narrow, and its spin splittings have had only one test against measurement (Sakano et al., arXiv:1205.3005)."}, "notes": ["The bands, and so the gap, were made self-consistent with spin–orbit coupling, with no atom moved.", "The crystal has an inversion, which with time reversal keeps every level twofold, so no band's spins are split.", "Coordinates of k are in the reciprocal axes of the conventional cell.", "The remaining notes are on the crystal's structure and ground state.", "The gap in r²SCAN is typically 20 to 30% too narrow, by our tests."], "values": {"r²SCAN_gap_without_the_coupling_eV": 3.57, "r²SCAN_gap_with_the_coupling_eV": 3.57, "valence_top_at": "zone-boundary point k = (0.5, 0.5, 0)", "conduction_bottom_at": "Γ", "valence_spin_splitting_meV": 0, "valence_spin_splitting_coefficient_α_eV_Å": 0, "conduction_spin_splitting_meV": 0, "conduction_spin_splitting_coefficient_α_eV_Å": 0}, "structure": {"cell": {"a": 10.354, "c": 9.928}, "sites": [["La", "18f", 0.0462, 0.2537, 0.649], ["Te", "3a", 0, 0, 0], ["O", "18f", 0.0364, 0.2278, 0.4049], ["O", "18f", 0.0415, 0.176, 0.8932]], "relaxed_in": "r²SCAN", "starting_structure": "a calculated one from the Open Quantum Materials Database"}, "ground_state": {"method": "r²SCAN", "program": "dft", "energy_above_hull_meV_per_atom": 0, "magnetic_order": "none"}, "notes_on_the_results": {"notes": ["Without the coupling, neither edge is a threefold level that lies clear of the other bands, so no split-off energy is given."]}, "run_times": {"this_property": ["r²SCAN+SOC single point with band energies (19 atoms, 54 k-points, with a search for the band edges over many further k-points): 18 s on 16 vCPUs (AMD EPYC)."]}}